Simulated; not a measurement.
{"formula": "SrCdP4O12", "space_group": "P2_1/c", "property": "band gap under pressure", "method": {"name": "r²SCAN, from cells of slightly less and more volume with the shape and atoms relaxed, at 0 K", "program": "dft", "known_error": "In our tests of r²SCAN on nine mostly stiff crystals without moments, the gap's dE/d ln V was on average 1.0 eV from the measured one and its dE/dP 7 meV per GPa, though a soft crystal's error per GPa can be many times that."}, "notes": ["The remaining notes are on the crystal's structure and ground state.", "The gap in r²SCAN is typically 20 to 30% too narrow, by our tests."], "caution": "Some of these results are doubtful; see the notes after them.", "structure": {"cell": {"a": 7.095, "b": 9.073, "c": 16.327, "beta": 114.82}, "sites": [["Sr", "4e", 0.1504, 0.1065, 0.1341], ["Cd", "4e", 0.3459, 0.742, 0.8456], ["P", "4e", 0.0899, 0.099, 0.3201], ["P", "4e", 0.2752, 0.7444, 0.5447], ["P", "4e", 0.3051, 0.1577, 0.9384], ["P", "4e", 0.3099, 0.5106, 0.1758], ["O", "4e", 0.01, 0.7068, 0.2552], ["O", "4e", 0.0738, 0.503, 0.1613], ["O", "4e", 0.1425, 0.646, 0.5711], ["O", "4e", 0.1757, 0.0383, 0.8809], ["O", "4e", 0.1968, 0.1822, 0.4142], ["O", "4e", 0.2019, 0.7307, 0.9455], ["O", "4e", 0.2412, 0.5012, 0.8062], ["O", "4e", 0.2975, 0.5952, 0.0881], ["O", "4e", 0.3637, 0.1453, 0.6663], ["O", "4e", 0.381, 0.1453, 0.0388], ["O", "4e", 0.4372, 0.5939, 0.2598], ["O", "4e", 0.4941, 0.1828, 0.9101]], "relaxed_in": "r²SCAN", "starting_structure": "a calculated one from the Materials Project"}, "values": {"gap_slope_with_pressure_meV_per_GPa": null, "gap_slope_with_log_volume_eV": null, "least_direct_gap_slope_with_log_volume_eV": null, "hydrostatic_bulk_modulus_GPa": 51.8}, "ground_state": {"method": "r²SCAN", "program": "dft", "energy_above_hull_meV_per_atom": 0, "band_gap_eV": 5.41, "magnetic_order": "none"}, "notes_on_the_results": {"notes": ["With 2% less and more volume (steps of 0.02 in ln V), and the shape and atoms relaxed, the pressure changes by +1.08 and −0.99 GPa, which is a bulk modulus of 51.8 GPa. Each 1% of volume changes a by 0.25%, b by 0.35% and c by 0.39%, and the angles too.", "The r²SCAN gap changes by +65 meV when squeezed and by −79 meV when stretched. Those make no single slope. The squeezed side alone gives a dE/d ln V of −3.25 eV and the stretched side −3.96, and neither counts as a result.", "The least direct gap changes by +52 meV when squeezed and by −80 meV when stretched. Those make no single slope. The squeezed side alone gives a dE/d ln V of −2.59 eV and the stretched side −3.98, and neither counts as a result."]}, "run_times": {"this_property": ["r²SCAN relaxation in a fixed cell, 9 runs (72 atoms, 40 k-points): from 44 s to 2.5 min (both of those: 5 steps) on 16 vCPUs, summing to 11 min.", "r²SCAN single point with band energies, 3 runs (72 atoms, 12 k-points): from 26 s (bands at 36 k-points) to 40 s (bands at 35 k-points) on 16 vCPUs, summing to 1.8 min.", "Together these used 3.4 vCPU-hours."]}}